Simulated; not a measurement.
{"formula": "SrRuRhGe2", "space_group": "I-4m2", "property": "optical response and colour of a metal", "method": {"name": "r²SCAN", "program": "dft", "known_error": "In our tests on 21 metals, its reflectance near 633 nm missed the measured one by 4 percentage points in the median, but by 19 to 28 in copper, TiN and AuAl₂, and in an earlier test by 38 in VN."}, "notes": ["The spectrum is that of independent particles, without local fields or spin–orbit coupling. The free electrons' damping isn't calculated, but taken as 0.1 eV. The transitions between bands are smeared by 0.1 eV, and their lifetimes, which would smooth peaks and dips, are left out.", "A reflectance is a flat surface's at normal incidence, and the colour is that of its mirror reflection in daylight. They and ε are means over polarisations. The film is free-standing and has that mean ε, and the sunlight is AM1.5G. The sphere is far smaller than the wavelength, and a value for a range is a mean over photon energy.", "The lowest plasmon is taken as the first energy at which ε₁ rises through zero with an ε₂ under 2, or under 5 if that zero is sharp. The strongest peak of energy loss can lie far higher. Over 8 eV ε₁ often grazes zero, so the plasmon can be many eV wide, and another zero could have counted. Its energy hasn't been tested against measurement."], "values": {"unscreened_plasma_energy_of_free_electrons_eV": 3.73, "least_unscreened_plasma_energy_over_polarisations_eV": 3.22, "polarisation_of_plasmon_and_onset": "along c", "lowest_plasmon_eV": 13.59, "interband_onset_eV": null, "reflectance_percent": {"450 nm": 44, "550 nm": 43, "633 nm": 45, "650 nm": 45}, "permittivity_at_633_nm": {"ε1": 4.3, "ε2": 16}, "interband_ε2": {"0.5 eV": 18, "0.75 eV": 12, "1 eV": 15, "1.25 eV": 17, "1.5 eV": 19, "2 eV": 15, "3 eV": 12, "5 eV": 7.6}, "colour_CIELAB": {"L*": 72, "a*": 4, "b*": 0, "C*": 4}, "sunlight_absorbed_by_an_opaque_piece_percent": 52, "daylight_through_a_10_nm_film_percent": 31, "width_of_hyperbolic_range_eV": 0.0, "absorption_of_a_small_sphere_in_water_um2_per_um3": {"400 to 700 nm": 16, "700 to 1350 nm": 7.3}, "mean_interband_ε2_from_800_to_2500_nm": 15}, "structure": {"cell": {"a": 4.256, "c": 10.57}, "sites": [["Sr", "2a", 0, 0, 0], ["Ru", "2c", 0, 0.5, 0.25], ["Rh", "2d", 0, 0.5, 0.75], ["Ge", "4e", 0, 0, 0.3621]], "relaxed_in": "r²SCAN", "starting_structure": "a calculated one from the Open Quantum Materials Database"}, "ground_state": {"method": "r²SCAN", "program": "dft", "energy_above_hull_meV_per_atom": 0, "magnetic_order": "none"}, "notes_on_the_results": {"notes": ["The free electrons' plasma energy is 3.73 eV (3.2 across c and 4.6 along c). The plasmon is given for light polarised along c, where the crystal conducts best. That polarisation's ε₁ first rises through zero at 1.14 eV, but with an ε₂ of 11 that is too damped to count as a plasmon. The lowest zero that is sharp, or has little loss, is the plasmon at 13.59 eV.", "Up to 8 eV, the mean ε₂ of the transitions between bands has a local peak of 19 at 1.5 eV. For light polarised along c, the ε₂ of the transitions between bands is already over 1 at 0.3 eV, the lowest energy that is looked at, so no onset is given. A clear window, in which it stays under 1 just above the plasmon, is looked for only where the plasmon lies under 5 eV.", "At 633 nm, depending on the polarisation, it reflects 48% across c and 41% along c, a contrast of 7 points.", "The absorption of a small sphere of it in water has no strong, clear peak between 0.5 and 5 eV, but rises to 64 μm² per μm³ by 5 eV. The sphere's plasmon needs ε₁ near −3.5 and a small ε₂.", "From 2.72 eV to 5.11 eV, ε₁ is negative for one polarisation and positive for another, and that is the widest of several such stretches. But to count as hyperbolic it has to be larger in size than ε₂ in both, and no such range is 0.05 eV wide. Within that stretch it comes nearest at 3.92 eV, where ε is −2.3 + 8.8i across c and 4.2 + 7.5i along c."]}, "run_times": {"this_property": ["r²SCAN single point with independent-particle optics (5 atoms, 600 k-points, 81 bands, k·p interpolation between the k-points): 55 s on 4 vCPUs (AMD EPYC)."]}}